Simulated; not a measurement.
{"formula": "Cs3MnO4", "space_group": "Imm2", "property": "magnetic ground state among collinear orders", "method": {"name": "r²SCAN+U (U = 1.7 eV on Mn)", "program": "dft", "known_error": "On oxides and halides with a U in our tests, it told rightly whether a magnet has a net moment or is an antiferromagnet in 158 of 184, missed measured ordered moments by 0.3 μB on average, and gave an order to 10 of 11 that really have none. Its competing phases and elements may have used any of our builds. Put on one zero, their energies agreed within 0.13 meV per atom in nine of ten, but about one magnetic run in fifty ended in another state."}, "notes": ["The moments are spins alone, and a site's is that within a sphere whose radius is about 0.4 of its atom's shortest bond.", "In our tests on oxides, the gap in r²SCAN with a U missed measured ones by 0.5 eV on average, and was about as often too wide as too narrow."], "caution": "Some of these results are doubtful; see the notes after them.", "values": {"magnetic_order": "ferromagnetic", "kind_of_order_is_decided_in_this_method": false, "net_moment_μB_per_formula_unit": 2.0, "magnetisation_T": 0.12, "site_moments_μB": {"Mn": 1.56}, "list_of_orders": [{"order": "spins opposed in all of the Mn–Mn pairs at 6.32 Å, half at 6.38 Å and all at 6.73 Å", "energy_meV_per_magnetic_atom": -0.1}, {"order": "spins opposed in all of the Mn–Mn pairs at 6.32 Å, half at 6.38 Å and none at 6.73 Å", "energy_meV_per_magnetic_atom": -0.1}, {"order": "parallel spins", "energy_meV_per_magnetic_atom": 0}, {"order": "spins opposed in none of the Mn–Mn pairs at 6.32 Å, half at 6.38 Å and all at 6.73 Å", "energy_meV_per_magnetic_atom": 0.1}]}, "structure": {"cell": {"a": 6.317, "b": 8.826, "c": 6.728}, "sites": [["Cs", "2a", 0, 0, 0], ["Cs", "4d", 0, 0.2401, 0.5094], ["Mn", "2b", 0, 0.5, 0.9607], ["O", "4c", 0.2829, 0, 0.3119], ["O", "4d", 0, 0.3404, 0.1009]], "relaxed_in": "r²SCAN+U (U = 1.7 eV on Mn)", "starting_structure": "a calculated one, made by putting other elements into a structure from the Materials Project or the Crystallography Open Database and relaxing it with the learned potential PET-OMat"}, "ground_state": {"method": "r²SCAN+U", "program": "dft", "energy_above_hull_meV_per_atom": 32}, "notes_on_the_results": {"notes": ["By their coarse meshes of k-points, the list's energies can be several meV off.", "The lowest orders that were compared lie within 1 meV per magnetic atom of each other, so in this method the crystal would order only below about 10 K, if at all, unless other pairs of spins couple more strongly.", "The crystal lies 32 meV per atom above another structure of this formula, one built by analogy with a form of Cs₃NbO₄, in space group Pnma.", "The magnetic order is undecided, since the lowest states are too close to rank with confidence. One of them has opposed spins and no net moment, and the values are for another.", "No state is clearly lower than this one, of those found from six collinear starts. The list's distances and energies, per Mn, are from rougher runs with fewer k-points, on the structure relaxed from parallel spins. With the full k-points, and relaxed only where that promised a gain, the best other state lies 0.1 meV per Mn lower. That is so slight that parallel spins are shown by convention. The gap depends on the order: in r²SCAN+U and on the same k-points, another state, with opposed spins and no net moment, has a gap that is 0.09 eV wider. The list leaves out further states, from +0.4 up.", "The electrons with a U may settle in several states, and this is the lowest that a search found in this cell."]}}